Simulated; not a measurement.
{"formula": "Y2Ni2Ge3", "space_group": "Cmcm", "property": "electric field gradients and quadrupole couplings", "method": {"name": "r²SCAN", "program": "our DFT code", "known_error": "In our tests on 74 crystals, 83 quadrupole couplings of various elements lay typically 10% from the measured ones, and within 25% four times in five, though small ones can be far off."}, "notes": ["The gradients are for atoms at rest. Vzz is the tensor's principal value of largest size. A coupling is the size of eQVzz/h, for the isotope's tabulated quadrupole moment Q (Stone, IAEA, INDC(NDS)-0833, 2021). A site's number counts its element's sites in the structure's order.", "The gradient at Ni is less sure than the known error says. In our repeats of gradients over 0.3 × 10²¹ V/m² that passed our other checks, our DFT code's and VASP's sizes differed by over a quarter at 17 of 48 sites of Ni and 12 of 44 of Ir, against 4% of all others."], "caution": "Some of these results are doubtful; see the notes after them.", "values": {"sites": {"Y1": {"Vzz_1e21_V_per_m2": -3.01, "asymmetry": 0.22}, "Y2": {"Vzz_1e21_V_per_m2": 2.85, "asymmetry": 0.8}, "Ni": {"Vzz_1e21_V_per_m2": -1.92, "asymmetry": 0.69, "isotope": "61Ni", "quadrupole_coupling_size_MHz": 7.53, "highest_NQR_line_MHz": 4.05}, "Ge1": {"Vzz_1e21_V_per_m2": -5.18, "asymmetry": 0.5, "Vzz_axis": "along a", "isotope": "73Ge", "quadrupole_coupling_size_MHz": 24.5, "highest_NQR_line_MHz": 4.0}, "Ge2": {"Vzz_1e21_V_per_m2": -8.86, "asymmetry": 0.32, "Vzz_axis": "along a", "isotope": "73Ge", "quadrupole_coupling_size_MHz": 42.0, "highest_NQR_line_MHz": 6.94}}}, "structure": {"cell": {"a": 4.129, "b": 17.666, "c": 6.701}, "sites": [["Y", "4c", 0, 0.0516, 0.25], ["Y", "4c", 0, 0.8408, 0.25], ["Ni", "8f", 0, 0.3017, 0.5552], ["Ge", "4c", 0, 0.2226, 0.25], ["Ge", "8f", 0, 0.4327, 0.0601]], "relaxed_in": "r²SCAN", "starting_structure": "a calculated one from the Alexandria database"}, "ground_state": {"method": "r²SCAN", "program": "our DFT code", "energy_above_hull_meV_per_atom": 29, "magnetic_order": "none"}, "notes_on_the_results": {"notes": ["By Löwdin's projections, Ge1's p orbital along the axis of Vzz holds 1.16 electrons, and the two across it 1.07 each on average; Ge2's p orbital along the axis of Vzz holds 1.15 electrons, and the two across it 0.95 each on average. These counts move charge from anions to cations, so they compare only between sites with like neighbours, and to about 0.03 electron. In our tests such counts followed large changes of a gradient, but not always those of about 10%.", "At Y1, Y2 and Ni, a coarser mesh of k-points may change the gradient by up to a quarter, or by 0.04 × 10²¹ V/m² where it is small.", "Where the asymmetry is near 1, Vzz's sign and axis say little."]}, "run_times": {"this_property": ["Our DFT code, r²SCAN single point with electric field gradients, 2 runs (14 atoms): 20 s (360 k-points) and 26 s (864 k-points) on 16 vCPUs (AMD EPYC).", "Our DFT code, r²SCAN single point (14 atoms, 360 k-points): 22 s on 16 vCPUs (AMD EPYC).", "Together these used 18 vCPU-minutes."]}}